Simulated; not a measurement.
{"material": "amorphous Ca₀.₇Y₀.₃O₀.₈₄N₀.₂₁ on GaN", "family": "amorphous insulators on GaN and silicon carbide", "design": {"channel": "GaN", "host": "Ca", "guest": "Y", "share": 0.3, "nitrogen": 0.2}, "what": "one periodic stack of partly crystallised Ca₀.₇Y₀.₃O₀.₈₄N₀.₂₁ and GaN(0001), with two interfaces", "formula": "Ca39Ga120Y17H18N133O54", "method": "Quenched from the melt with the learned potential PET-MAD, and partly relaxed in r²SCAN with the channel's inner planes held. The barriers use this stack's line-up, HSE06 edges for the channel, and dielectric-dependent PBE0 edges for the vibrating glass. The channel is two mirrored halves, whose backs are capped with hydrogen and face each other across a gap.", "check_against_measurements": {"summary": "Barriers for holes were compared with 18 photoemission values from three groups, mostly of simple oxides on GaN. A change of insulator within one group's values was 0.63 eV off, against 1.03 eV for predicting no change, but among the metal oxides alone it was hardly better than predicting no change. Barriers for electrons failed the same check (1.6 eV off, no better than no change), and oxynitrides, the interface's own dipole and the other properties are unchecked.", "properties": {"barrier for holes": {"bar": "missed, with an error in a change of 0.63 eV, where 0.5 was allowed and predicting no change gives 1.03", "least_change_taken_as_resolved": "0.65 eV"}}, "failed": {"barrier for electrons": "an error in a change of 1.63 eV, against a bar of 0.50 and 1.60 for predicting no change"}}, "known_limit": "Against 12 measured cases on GaN and SiC, ten of this method's conduction edges were within about 0.8 eV, as often high as low. MgO's was about 3 eV too low, and that of an oxide of Al and Ti 1.5 eV too high. So a change in the barrier for electrons between insulators was no better than predicting none.", "caveats": ["By our own rule, a cell is partly crystallised if its cations' strongest Bragg peak is over half a perfect crystal's. Glassy ones have 0.15 to 0.4 of it, and some lie between.", "The hybrid's gaps of these glasses can miss those of real films by about 2 eV either way. Silica's is 9.9 eV against a measured 8.9 (Afanas'ev and Stesmans, 2000), and MgO's barriers on GaN are 2.3 eV for holes and 0.1 for electrons, against a measured 1.2 and 2.8 (Supardan and colleagues, 2019)."], "quench_ps": 13.8, "partly_crystallised": true, "strongest_bragg_peak_of_the_cations": 0.874, "barriers_ev": {"electrons": 1.175, "holes": -1.377}, "r2scan_gap_at_one_k_point_ev": 0.108, "largest_force_left_ev_angstrom": 0.125, "structure_from_learned_potential": {"lattice_angstrom": [[9.567, 5.524, 0.0], [-9.567, 5.524, 0.0], [0.0, 0.0, 50.63]], "sites_fractional": [["Ga", 0.0021, 0.4903, 0.5563], ["Ga", 0.1658, 0.8229, 0.5584], ["Ga", 0.0036, 0.0148, 0.5554], ["Ga", 0.1824, 0.343, 0.555], ["Ga", 0.3326, 0.6868, 0.5539], ["Ga", 0.3247, 0.1531, 0.5567], ["Ga", 0.5001, 0.5048, 0.5488], ["Ga", 0.6736, 0.8348, 0.5458], ["Ga", 0.4785, 0.9749, 0.5553], ["Ga", 0.6638, 0.3296, 0.547], ["Ga", 0.8696, 0.6827, 0.5558], ["Ga", 0.8265, 0.1652, 0.5555], ["N", 0.1556, 0.657, 0.5408], ["N", 0.327, 0.9949, 0.5413], ["N", 0.1748, 0.175, 0.5418], ["N", 0.3406, 0.5175, 0.541], ["N", 0.5083, 0.8332, 0.5387], ["N", 0.4951, 0.3326, 0.5434], ["N", 0.6797, 0.6667, 0.5453], ["N", 0.8342, 0.0052, 0.5406], ["N", 0.6526, 0.1566, 0.5416], ["N", 0.8351, 0.4984, 0.5431], ["N", 0.0087, 0.853, 0.5404], ["N", 0.0025, 0.326, 0.5424], ["Ga", 0.1645, 0.6663, 0.503], ["Ga", 0.3312, 0.9985, 0.5034], ["Ga", 0.1674, 0.1671, 0.5035], ["Ga", 0.3311, 0.502, 0.5023], ["Ga", 0.4987, 0.8335, 0.501], ["Ga", 0.4967, 0.3304, 0.5019], ["Ga", 0.6698, 0.6664, 0.5016], ["Ga", 0.8372, 0.0037, 0.502], ["Ga", 0.6648, 0.1621, 0.5026], ["Ga", 0.8369, 0.5021, 0.5028], ["Ga", 0.0033, 0.8377, 0.5031], ["Ga", 0.0008, 0.3329, 0.5037], ["N", 0.0, 0.5, 0.4902], ["N", 0.1667, 0.8333, 0.4902], ["N", 0.0, 0.0, 0.4902], ["N", 0.1667, 0.3333, 0.4902], ["N", 0.3333, 0.6667, 0.4902], ["N", 0.3333, 0.1667, 0.4902], ["N", 0.5, 0.5, 0.4902], ["N", 0.6667, 0.8333, 0.4902], ["N", 0.5, 0.0, 0.4902], ["N", 0.6667, 0.3333, 0.4902], ["N", 0.8333, 0.6667, 0.4902], ["N", 0.8333, 0.1667, 0.4902], ["Ga", 0.0, 0.5, 0.4516], ["Ga", 0.1667, 0.8333, 0.4516], ["Ga", 0.0, 0.0, 0.4516], ["Ga", 0.1667, 0.3333, 0.4516], ["Ga", 0.3333, 0.6667, 0.4516], ["Ga", 0.3333, 0.1667, 0.4516], ["Ga", 0.5, 0.5, 0.4516], ["Ga", 0.6667, 0.8333, 0.4516], ["Ga", 0.5, 0.0, 0.4516], ["Ga", 0.6667, 0.3333, 0.4516], ["Ga", 0.8333, 0.6667, 0.4516], ["Ga", 0.8333, 0.1667, 0.4516], ["N", 0.1667, 0.6667, 0.4389], ["N", 0.3333, 1.0, 0.4389], ["N", 0.1667, 0.1667, 0.4389], ["N", 0.3333, 0.5, 0.4389], ["N", 0.5, 0.8333, 0.4389], ["N", 0.5, 0.3333, 0.4389], ["N", 0.6667, 0.6667, 0.4389], ["N", 0.8333, 1.0, 0.4389], ["N", 0.6667, 0.1667, 0.4389], ["N", 0.8333, 0.5, 0.4389], ["N", 0.0, 0.8333, 0.4389], ["N", 1.0, 0.3333, 0.4389], ["Ga", 0.1667, 0.6667, 0.4003], ["Ga", 0.3333, 1.0, 0.4003], ["Ga", 0.1667, 0.1667, 0.4003], ["Ga", 0.3333, 0.5, 0.4003], ["Ga", 0.5, 0.8333, 0.4003], ["Ga", 0.5, 0.3333, 0.4003], ["Ga", 0.6667, 0.6667, 0.4003], ["Ga", 0.8333, 1.0, 0.4003], ["Ga", 0.6667, 0.1667, 0.4003], ["Ga", 0.8333, 0.5, 0.4003], ["Ga", 0.0, 0.8333, 0.4003], ["Ga", 1.0, 0.3333, 0.4003], ["N", 0.0, 0.5, 0.3876], ["N", 0.1667, 0.8333, 0.3876], ["N", 0.0, 0.0, 0.3876], ["N", 0.1667, 0.3333, 0.3876], ["N", 0.3333, 0.6667, 0.3876], ["N", 0.3333, 0.1667, 0.3876], ["N", 0.5, 0.5, 0.3876], ["N", 0.6667, 0.8333, 0.3876], ["N", 0.5, 0.0, 0.3876], ["N", 0.6667, 0.3333, 0.3876], ["N", 0.8333, 0.6667, 0.3876], ["N", 0.8333, 0.1667, 0.3876], ["Ga", 0.0, 0.5, 0.349], ["Ga", 0.1667, 0.8333, 0.349], ["Ga", 0.0, 0.0, 0.349], ["Ga", 0.1667, 0.3333, 0.349], ["Ga", 0.3333, 0.6667, 0.349], ["Ga", 0.3333, 0.1667, 0.349], ["Ga", 0.5, 0.5, 0.349], ["Ga", 0.6667, 0.8333, 0.349], ["Ga", 0.5, 0.0, 0.349], ["Ga", 0.6667, 0.3333, 0.349], ["Ga", 0.8333, 0.6667, 0.349], ["Ga", 0.8333, 0.1667, 0.349], ["N", 0.1667, 0.6667, 0.3363], ["N", 0.3333, 1.0, 0.3363], ["N", 0.1667, 0.1667, 0.3363], ["N", 0.3333, 0.5, 0.3363], ["N", 0.5, 0.8333, 0.3363], ["N", 0.5, 0.3333, 0.3363], ["N", 0.6667, 0.6667, 0.3363], ["N", 0.8333, 1.0, 0.3363], ["N", 0.6667, 0.1667, 0.3363], ["N", 0.8333, 0.5, 0.3363], ["N", 0.0, 0.8333, 0.3363], ["N", 1.0, 0.3333, 0.3363], ["H", 0.3333, 1.0, 0.3162], ["H", 0.1667, 0.1667, 0.3162], ["H", 0.3333, 0.5, 0.3162], ["H", 0.5, 0.8333, 0.3162], ["H", 0.6667, 0.6667, 0.3162], ["H", 0.6667, 0.1667, 0.3162], ["H", 0.8333, 0.5, 0.3162], ["H", 0.0, 0.8333, 0.3162], ["H", 1.0, 0.3333, 0.3162], ["Ga", 0.9816, 0.4756, 0.0007], ["Ga", 0.1624, 0.8324, 0.997], ["Ga", 0.0029, 0.0109, 0.9986], ["Ga", 0.1761, 0.3341, 0.0005], ["Ga", 0.3305, 0.6621, 0.0064], ["Ga", 0.3438, 0.1648, 0.9978], ["Ga", 0.5102, 0.5068, 0.9986], ["Ga", 0.6718, 0.8365, 0.0062], ["Ga", 0.5007, 0.0005, 0.9985], ["Ga", 0.6884, 0.3387, 0.0018], ["Ga", 0.8426, 0.6687, 0.9959], ["Ga", 0.8341, 0.1853, 0.9996], ["N", 0.1588, 0.6584, 0.0095], ["N", 0.3315, 0.9932, 0.0117], ["N", 0.1773, 0.1677, 0.0121], ["N", 0.3426, 0.5022, 0.0134], ["N", 0.4996, 0.8316, 0.0121], ["N", 0.5113, 0.3376, 0.0106], ["N", 0.6756, 0.6712, 0.012], ["N", 0.833, 0.0106, 0.0117], ["N", 0.6617, 0.1618, 0.0142], ["N", 0.8391, 0.5094, 0.0148], ["N", 0.0013, 0.8398, 0.011], ["N", 0.0103, 0.3302, 0.0146], ["Ga", 0.1629, 0.666, 0.0512], ["Ga", 0.3326, 0.9995, 0.0505], ["Ga", 0.1684, 0.1662, 0.0507], ["Ga", 0.3343, 0.498, 0.0522], ["Ga", 0.5004, 0.8353, 0.0524], ["Ga", 0.5011, 0.333, 0.0504], ["Ga", 0.6684, 0.665, 0.0514], ["Ga", 0.836, 0.0039, 0.0515], ["Ga", 0.666, 0.1659, 0.052], ["Ga", 0.8336, 0.5018, 0.0523], ["Ga", 0.9997, 0.8338, 0.0499], ["Ga", 0.0014, 0.3328, 0.0522], ["N", 0.0, 0.5, 0.0639], ["N", 0.1667, 0.8333, 0.0639], ["N", 0.0, 0.0, 0.0639], ["N", 0.1667, 0.3333, 0.0639], ["N", 0.3333, 0.6667, 0.0639], ["N", 0.3333, 0.1667, 0.0639], ["N", 0.5, 0.5, 0.0639], ["N", 0.6667, 0.8333, 0.0639], ["N", 0.5, 0.0, 0.0639], ["N", 0.6667, 0.3333, 0.0639], ["N", 0.8333, 0.6667, 0.0639], ["N", 0.8333, 0.1667, 0.0639], ["Ga", 0.0, 0.5, 0.1026], ["Ga", 0.1667, 0.8333, 0.1026], ["Ga", 0.0, 0.0, 0.1026], ["Ga", 0.1667, 0.3333, 0.1026], ["Ga", 0.3333, 0.6667, 0.1026], ["Ga", 0.3333, 0.1667, 0.1026], ["Ga", 0.5, 0.5, 0.1026], ["Ga", 0.6667, 0.8333, 0.1026], ["Ga", 0.5, 0.0, 0.1026], ["Ga", 0.6667, 0.3333, 0.1026], ["Ga", 0.8333, 0.6667, 0.1026], ["Ga", 0.8333, 0.1667, 0.1026], ["N", 0.1667, 0.6667, 0.1152], ["N", 0.3333, 1.0, 0.1152], ["N", 0.1667, 0.1667, 0.1152], ["N", 0.3333, 0.5, 0.1152], ["N", 0.5, 0.8333, 0.1152], ["N", 0.5, 0.3333, 0.1152], ["N", 0.6667, 0.6667, 0.1152], ["N", 0.8333, 1.0, 0.1152], ["N", 0.6667, 0.1667, 0.1152], ["N", 0.8333, 0.5, 0.1152], ["N", 0.0, 0.8333, 0.1152], ["N", 1.0, 0.3333, 0.1152], ["Ga", 0.1667, 0.6667, 0.1539], ["Ga", 0.3333, 1.0, 0.1539], ["Ga", 0.1667, 0.1667, 0.1539], ["Ga", 0.3333, 0.5, 0.1539], ["Ga", 0.5, 0.8333, 0.1539], ["Ga", 0.5, 0.3333, 0.1539], ["Ga", 0.6667, 0.6667, 0.1539], ["Ga", 0.8333, 1.0, 0.1539], ["Ga", 0.6667, 0.1667, 0.1539], ["Ga", 0.8333, 0.5, 0.1539], ["Ga", 0.0, 0.8333, 0.1539], ["Ga", 1.0, 0.3333, 0.1539], ["N", 0.0, 0.5, 0.1665], ["N", 0.1667, 0.8333, 0.1665], ["N", 0.0, 0.0, 0.1665], ["N", 0.1667, 0.3333, 0.1665], ["N", 0.3333, 0.6667, 0.1665], ["N", 0.3333, 0.1667, 0.1665], ["N", 0.5, 0.5, 0.1665], ["N", 0.6667, 0.8333, 0.1665], ["N", 0.5, 0.0, 0.1665], ["N", 0.6667, 0.3333, 0.1665], ["N", 0.8333, 0.6667, 0.1665], ["N", 0.8333, 0.1667, 0.1665], ["Ga", 0.0, 0.5, 0.2052], ["Ga", 0.1667, 0.8333, 0.2052], ["Ga", 0.0, 0.0, 0.2052], ["Ga", 0.1667, 0.3333, 0.2052], ["Ga", 0.3333, 0.6667, 0.2052], ["Ga", 0.3333, 0.1667, 0.2052], ["Ga", 0.5, 0.5, 0.2052], ["Ga", 0.6667, 0.8333, 0.2052], ["Ga", 0.5, 0.0, 0.2052], ["Ga", 0.6667, 0.3333, 0.2052], ["Ga", 0.8333, 0.6667, 0.2052], ["Ga", 0.8333, 0.1667, 0.2052], ["N", 0.1667, 0.6667, 0.2178], ["N", 0.3333, 1.0, 0.2178], ["N", 0.1667, 0.1667, 0.2178], ["N", 0.3333, 0.5, 0.2178], ["N", 0.5, 0.8333, 0.2178], ["N", 0.5, 0.3333, 0.2178], ["N", 0.6667, 0.6667, 0.2178], ["N", 0.8333, 1.0, 0.2178], ["N", 0.6667, 0.1667, 0.2178], ["N", 0.8333, 0.5, 0.2178], ["N", 0.0, 0.8333, 0.2178], ["N", 1.0, 0.3333, 0.2178], ["H", 0.3333, 1.0, 0.238], ["H", 0.1667, 0.1667, 0.238], ["H", 0.3333, 0.5, 0.238], ["H", 0.5, 0.8333, 0.238], ["H", 0.6667, 0.6667, 0.238], ["H", 0.6667, 0.1667, 0.238], ["H", 0.8333, 0.5, 0.238], ["H", 0.0, 0.8333, 0.238], ["H", 1.0, 0.3333, 0.238], ["N", 0.3131, 0.7763, 0.7454], ["Ca", 0.4067, 0.9932, 0.6175], ["N", 0.8353, 0.7682, 0.9072], ["O", 0.0886, 0.6836, 0.8484], ["O", 0.9795, 0.1013, 0.7473], ["O", 0.0841, 0.6652, 0.6939], ["N", 0.0846, 0.3286, 0.8546], ["O", 0.7468, 0.981, 0.6926], ["Y", 0.7442, 0.314, 0.7747], ["Y", 0.313, 0.4473, 0.6703], ["O", 0.9862, 0.0576, 0.5897], ["O", 0.2877, 0.7855, 0.9056], ["O", 0.3698, 0.2623, 0.8593], ["Ca", 0.625, 0.2279, 0.9447], ["Y", 0.8556, 0.875, 0.7231], ["Ca", 0.4256, 0.3356, 0.7777], ["O", 0.7311, 0.2789, 0.86], ["Ca", 0.087, 0.9987, 0.7744], ["Ca", 0.0781, 0.6554, 0.7731], ["O", 0.7557, 0.6741, 0.6932], ["O", 0.0019, 0.4239, 0.9127], ["Y", 0.999, 0.8928, 0.9377], ["O", 0.1928, 0.5389, 0.8022], ["O", 0.8761, 0.5313, 0.6432], ["Ca", 0.8551, 0.5398, 0.7224], ["Ca", 0.6297, 0.0989, 0.8288], ["Ca", 0.7402, 0.986, 0.7761], ["Y", 0.9012, 0.2639, 0.8824], ["O", 0.2615, 0.3888, 0.5889], ["O", 0.5185, 0.8755, 0.8018], ["O", 0.0649, 0.9974, 0.6998], ["Ca", 0.409, 0.6585, 0.7741], ["Ca", 0.9867, 0.7815, 0.8244], ["Y", 0.2023, 0.2172, 0.7215], ["O", 0.1813, 0.2314, 0.6397], ["Ca", 0.0951, 0.99, 0.6187], ["Y", 0.6342, 0.7724, 0.6668], ["N", 0.4271, 0.6621, 0.6911], ["Ca", 0.9718, 0.4353, 0.6713], ["O", 0.1898, 0.5241, 0.6392], ["Ca", 0.6565, 0.427, 0.6647], ["O", 0.386, 0.6499, 0.8524], ["Ca", 0.0782, 0.3311, 0.7741], ["O", 0.529, 0.0935, 0.9083], ["Ca", 0.7428, 0.6541, 0.7782], ["O", 0.1902, 0.8931, 0.7994], ["O", 0.881, 0.5665, 0.7997], ["Ca", 0.498, 0.9073, 0.8829], ["Ca", 0.1727, 0.8634, 0.8778], ["O", 0.8814, 0.2171, 0.6425], ["Ca", 0.315, 0.1055, 0.8265], ["O", 0.0512, 0.9845, 0.8543], ["Ca", 0.0046, 0.2419, 0.9411], ["Y", 0.5255, 0.8793, 0.7234], ["O", 0.4034, 0.3455, 0.6965], ["Ca", 0.5273, 0.2066, 0.7198], ["Y", 0.3388, 0.9593, 0.9352], ["O", 0.453, 0.9916, 0.6932], ["O", 0.2681, 0.3763, 0.9082], ["O", 0.2949, 0.1093, 0.7452], ["Ca", 0.7818, 0.9975, 0.6162], ["Y", 0.3589, 0.3407, 0.9423], ["O", 0.4894, 0.5341, 0.6395], ["O", 0.1935, 0.2218, 0.802], ["Ca", 0.2224, 0.547, 0.8905], ["Ca", 0.5319, 0.5529, 0.7223], ["O", 0.5162, 0.5292, 0.9624], ["Ca", 0.9719, 0.4656, 0.8298], ["O", 0.1909, 0.8591, 0.6387], ["O", 0.3192, 0.1195, 0.5924], ["O", 0.7747, 0.1543, 0.5894], ["O", 0.5163, 0.0081, 0.9629], ["Y", 0.2907, 0.4467, 0.8299], ["Ca", 0.0743, 0.6482, 0.6172], ["N", 0.5494, 0.882, 0.6391], ["O", 0.4949, 0.5502, 0.8022], ["Ca", 0.7833, 0.3246, 0.6156], ["Y", 0.5409, 0.2503, 0.8805], ["Ca", 0.5961, 0.7646, 0.8284], ["N", 0.6464, 0.7794, 0.7462], ["O", 0.9996, 0.4527, 0.5917], ["N", 0.347, 0.822, 0.5813], ["O", 0.3754, 0.1685, 0.9615], ["Ca", 0.193, 0.5558, 0.7222], ["Ca", 0.8543, 0.215, 0.7228], ["Ca", 0.3855, 0.3131, 0.6177], ["O", 0.402, 0.9888, 0.8527], ["O", 0.1553, 0.8228, 0.9601], ["O", 0.9841, 0.0389, 0.9635], ["O", 0.0044, 0.7315, 0.5833], ["Ca", 0.9819, 0.1026, 0.67], ["O", 0.9654, 0.7792, 0.7464], ["Ca", 0.2965, 0.7703, 0.8275], ["O", 0.5774, 0.3758, 0.9177], ["Ca", 0.4155, 0.9894, 0.7743], ["Y", 0.8547, 0.9227, 0.879], ["N", 0.9557, 0.4284, 0.7487], ["Y", 0.1734, 0.1933, 0.8833], ["Ca", 0.0055, 0.5767, 0.9431], ["O", 0.8828, 0.9003, 0.6443], ["O", 0.8469, 0.2106, 0.8013], ["O", 0.1961, 0.3535, 0.965], ["Ca", 0.9636, 0.7588, 0.6666], ["O", 0.6982, 0.9562, 0.8565], ["N", 0.6395, 0.1062, 0.7483], ["Ca", 0.4024, 0.6592, 0.6171], ["O", 0.5211, 0.1984, 0.7988], ["O", 0.2944, 0.4204, 0.7477], ["Ca", 0.9798, 0.1175, 0.8256], ["O", 0.1042, 0.3288, 0.6947], ["Y", 0.6437, 0.1047, 0.6677], ["Ca", 0.1865, 0.881, 0.7209], ["Y", 0.0779, 0.3212, 0.6154], ["N", 0.8575, 0.6556, 0.9595], ["O", 0.5702, 0.221, 0.6368], ["N", 0.9513, 0.1115, 0.9016], ["N", 0.7417, 0.3103, 0.6918], ["O", 0.6406, 0.4364, 0.7504], ["N", 0.8429, 0.3347, 0.9731], ["Ca", 0.3106, 0.7843, 0.6701], ["O", 0.854, 0.8776, 0.8029], ["Y", 0.6883, 0.5955, 0.9321], ["O", 0.1946, 0.0172, 0.9116]]}, "structure_after_r2scan": {"lattice_angstrom": [[9.567, 5.524, 0.0], [-9.567, 5.524, 0.0], [0.0, 0.0, 50.63]], "sites_fractional": [["Ga", 0.9954, 0.4856, 0.5569], ["Ga", 0.1654, 0.8194, 0.5598], ["Ga", 0.9997, 0.0129, 0.556], ["Ga", 0.1779, 0.3408, 0.5559], ["Ga", 0.3288, 0.6849, 0.5545], ["Ga", 0.3193, 0.1489, 0.5571], ["Ga", 0.4985, 0.5035, 0.5497], ["Ga", 0.6699, 0.8337, 0.5476], ["Ga", 0.4759, 0.975, 0.556], ["Ga", 0.6619, 0.3291, 0.5477], ["Ga", 0.8678, 0.6814, 0.556], ["Ga", 0.8223, 0.1609, 0.5562], ["N", 0.1509, 0.6528, 0.5411], ["N", 0.3255, 0.9941, 0.5413], ["N", 0.1712, 0.1737, 0.5421], ["N", 0.3376, 0.5145, 0.5416], ["N", 0.5049, 0.8317, 0.5393], ["N", 0.4921, 0.3303, 0.5436], ["N", 0.6782, 0.6661, 0.5446], ["N", 0.8309, 0.0027, 0.5407], ["N", 0.6519, 0.1571, 0.5417], ["N", 0.8324, 0.4976, 0.5426], ["N", 0.0083, 0.8523, 0.5409], ["N", 0.9985, 0.323, 0.5427], ["Ga", 0.1636, 0.6659, 0.5035], ["Ga", 0.3311, 0.9984, 0.5037], ["Ga", 0.1669, 0.1671, 0.5039], ["Ga", 0.3309, 0.5019, 0.5028], ["Ga", 0.499, 0.8336, 0.5016], ["Ga", 0.4963, 0.3303, 0.5025], ["Ga", 0.6702, 0.6668, 0.5024], ["Ga", 0.8362, 0.0028, 0.5025], ["Ga", 0.6646, 0.1623, 0.503], ["Ga", 0.8364, 0.502, 0.5031], ["Ga", 0.0037, 0.838, 0.5036], ["Ga", 0.0002, 0.3322, 0.5042], ["N", 0.0, 0.5, 0.4902], ["N", 0.1667, 0.8333, 0.4902], ["N", 0.0, 0.0, 0.4902], ["N", 0.1667, 0.3333, 0.4902], ["N", 0.3333, 0.6667, 0.4902], ["N", 0.3333, 0.1667, 0.4902], ["N", 0.5, 0.5, 0.4902], ["N", 0.6667, 0.8333, 0.4902], ["N", 0.5, 0.0, 0.4902], ["N", 0.6667, 0.3333, 0.4902], ["N", 0.8333, 0.6667, 0.4902], ["N", 0.8333, 0.1667, 0.4902], ["Ga", 0.0, 0.5, 0.4516], ["Ga", 0.1667, 0.8333, 0.4516], ["Ga", 0.0, 0.0, 0.4516], ["Ga", 0.1667, 0.3333, 0.4516], ["Ga", 0.3333, 0.6667, 0.4516], ["Ga", 0.3333, 0.1667, 0.4516], ["Ga", 0.5, 0.5, 0.4516], ["Ga", 0.6667, 0.8333, 0.4516], ["Ga", 0.5, 0.0, 0.4516], ["Ga", 0.6667, 0.3333, 0.4516], ["Ga", 0.8333, 0.6667, 0.4516], ["Ga", 0.8333, 0.1667, 0.4516], ["N", 0.1667, 0.6667, 0.4389], ["N", 0.3333, 1.0, 0.4389], ["N", 0.1667, 0.1667, 0.4389], ["N", 0.3333, 0.5, 0.4389], ["N", 0.5, 0.8333, 0.4389], ["N", 0.5, 0.3333, 0.4389], ["N", 0.6667, 0.6667, 0.4389], ["N", 0.8333, 1.0, 0.4389], ["N", 0.6667, 0.1667, 0.4389], ["N", 0.8333, 0.5, 0.4389], ["N", 0.0, 0.8333, 0.4389], ["N", 1.0, 0.3333, 0.4389], ["Ga", 0.1667, 0.6667, 0.4003], ["Ga", 0.3333, 1.0, 0.4003], ["Ga", 0.1667, 0.1667, 0.4003], ["Ga", 0.3333, 0.5, 0.4003], ["Ga", 0.5, 0.8333, 0.4003], ["Ga", 0.5, 0.3333, 0.4003], ["Ga", 0.6667, 0.6667, 0.4003], ["Ga", 0.8333, 1.0, 0.4003], ["Ga", 0.6667, 0.1667, 0.4003], ["Ga", 0.8333, 0.5, 0.4003], ["Ga", 0.0, 0.8333, 0.4003], ["Ga", 1.0, 0.3333, 0.4003], ["N", 0.0, 0.5, 0.3876], ["N", 0.1667, 0.8333, 0.3876], ["N", 0.0, 0.0, 0.3876], ["N", 0.1667, 0.3333, 0.3876], ["N", 0.3333, 0.6667, 0.3876], ["N", 0.3333, 0.1667, 0.3876], ["N", 0.5, 0.5, 0.3876], ["N", 0.6667, 0.8333, 0.3876], ["N", 0.5, 0.0, 0.3876], ["N", 0.6667, 0.3333, 0.3876], ["N", 0.8333, 0.6667, 0.3876], ["N", 0.8333, 0.1667, 0.3876], ["Ga", 0.0, 0.5, 0.349], ["Ga", 0.1667, 0.8333, 0.349], ["Ga", 0.0, 0.0, 0.349], ["Ga", 0.1667, 0.3333, 0.349], ["Ga", 0.3333, 0.6667, 0.349], ["Ga", 0.3333, 0.1667, 0.349], ["Ga", 0.5, 0.5, 0.349], ["Ga", 0.6667, 0.8333, 0.349], ["Ga", 0.5, 0.0, 0.349], ["Ga", 0.6667, 0.3333, 0.349], ["Ga", 0.8333, 0.6667, 0.349], ["Ga", 0.8333, 0.1667, 0.349], ["N", 0.1667, 0.6667, 0.3363], ["N", 0.3333, 1.0, 0.3363], ["N", 0.1667, 0.1667, 0.3363], ["N", 0.3333, 0.5, 0.3363], ["N", 0.5, 0.8333, 0.3363], ["N", 0.5, 0.3333, 0.3363], ["N", 0.6667, 0.6667, 0.3363], ["N", 0.8333, 1.0, 0.3363], ["N", 0.6667, 0.1667, 0.3363], ["N", 0.8333, 0.5, 0.3363], ["N", 0.0, 0.8333, 0.3363], ["N", 1.0, 0.3333, 0.3363], ["H", 0.3333, 1.0, 0.3162], ["H", 0.1667, 0.1667, 0.3162], ["H", 0.3333, 0.5, 0.3162], ["H", 0.5, 0.8333, 0.3162], ["H", 0.6667, 0.6667, 0.3162], ["H", 0.6667, 0.1667, 0.3162], ["H", 0.8333, 0.5, 0.3162], ["H", 0.0, 0.8333, 0.3162], ["H", 1.0, 0.3333, 0.3162], ["Ga", 0.9771, 0.474, 0.9995], ["Ga", 0.161, 0.8325, 0.9977], ["Ga", 0.0006, 0.01, 0.9993], ["Ga", 0.1752, 0.3334, 0.0004], ["Ga", 0.3292, 0.6609, 0.0059], ["Ga", 0.3372, 0.1622, 0.998], ["Ga", 0.5094, 0.5048, 0.997], ["Ga", 0.67, 0.8361, 0.0061], ["Ga", 0.4989, 0.002, 0.9986], ["Ga", 0.6862, 0.3351, 0.0003], ["Ga", 0.8411, 0.6664, 0.9961], ["Ga", 0.8321, 0.1834, 0.9999], ["N", 0.1576, 0.6574, 0.0099], ["N", 0.3301, 0.9934, 0.0122], ["N", 0.174, 0.1669, 0.0128], ["N", 0.3436, 0.5024, 0.013], ["N", 0.4978, 0.8317, 0.012], ["N", 0.5089, 0.3352, 0.01], ["N", 0.6727, 0.6697, 0.0116], ["N", 0.8309, 0.0092, 0.0124], ["N", 0.6595, 0.16, 0.0147], ["N", 0.8359, 0.5065, 0.0147], ["N", 0.9993, 0.839, 0.0116], ["N", 0.0098, 0.3312, 0.0143], ["Ga", 0.1623, 0.6654, 0.0507], ["Ga", 0.3325, 0.9996, 0.0504], ["Ga", 0.1681, 0.1663, 0.0508], ["Ga", 0.3347, 0.4981, 0.0516], ["Ga", 0.5, 0.8354, 0.052], ["Ga", 0.5014, 0.333, 0.0496], ["Ga", 0.6679, 0.6644, 0.0508], ["Ga", 0.8355, 0.0038, 0.0514], ["Ga", 0.6657, 0.1661, 0.0519], ["Ga", 0.8332, 0.5011, 0.0518], ["Ga", 0.9992, 0.8337, 0.05], ["Ga", 0.0015, 0.3333, 0.0517], ["N", 0.0, 0.5, 0.0639], ["N", 0.1667, 0.8333, 0.0639], ["N", 0.0, 0.0, 0.0639], ["N", 0.1667, 0.3333, 0.0639], ["N", 0.3333, 0.6667, 0.0639], ["N", 0.3333, 0.1667, 0.0639], ["N", 0.5, 0.5, 0.0639], ["N", 0.6667, 0.8333, 0.0639], ["N", 0.5, 0.0, 0.0639], ["N", 0.6667, 0.3333, 0.0639], ["N", 0.8333, 0.6667, 0.0639], ["N", 0.8333, 0.1667, 0.0639], ["Ga", 0.0, 0.5, 0.1026], ["Ga", 0.1667, 0.8333, 0.1026], ["Ga", 0.0, 0.0, 0.1026], ["Ga", 0.1667, 0.3333, 0.1026], ["Ga", 0.3333, 0.6667, 0.1026], ["Ga", 0.3333, 0.1667, 0.1026], ["Ga", 0.5, 0.5, 0.1026], ["Ga", 0.6667, 0.8333, 0.1026], ["Ga", 0.5, 0.0, 0.1026], ["Ga", 0.6667, 0.3333, 0.1026], ["Ga", 0.8333, 0.6667, 0.1026], ["Ga", 0.8333, 0.1667, 0.1026], ["N", 0.1667, 0.6667, 0.1152], ["N", 0.3333, 1.0, 0.1152], ["N", 0.1667, 0.1667, 0.1152], ["N", 0.3333, 0.5, 0.1152], ["N", 0.5, 0.8333, 0.1152], ["N", 0.5, 0.3333, 0.1152], ["N", 0.6667, 0.6667, 0.1152], ["N", 0.8333, 1.0, 0.1152], ["N", 0.6667, 0.1667, 0.1152], ["N", 0.8333, 0.5, 0.1152], ["N", 0.0, 0.8333, 0.1152], ["N", 1.0, 0.3333, 0.1152], ["Ga", 0.1667, 0.6667, 0.1539], ["Ga", 0.3333, 1.0, 0.1539], ["Ga", 0.1667, 0.1667, 0.1539], ["Ga", 0.3333, 0.5, 0.1539], ["Ga", 0.5, 0.8333, 0.1539], ["Ga", 0.5, 0.3333, 0.1539], ["Ga", 0.6667, 0.6667, 0.1539], ["Ga", 0.8333, 1.0, 0.1539], ["Ga", 0.6667, 0.1667, 0.1539], ["Ga", 0.8333, 0.5, 0.1539], ["Ga", 0.0, 0.8333, 0.1539], ["Ga", 1.0, 0.3333, 0.1539], ["N", 0.0, 0.5, 0.1665], ["N", 0.1667, 0.8333, 0.1665], ["N", 0.0, 0.0, 0.1665], ["N", 0.1667, 0.3333, 0.1665], ["N", 0.3333, 0.6667, 0.1665], ["N", 0.3333, 0.1667, 0.1665], ["N", 0.5, 0.5, 0.1665], ["N", 0.6667, 0.8333, 0.1665], ["N", 0.5, 0.0, 0.1665], ["N", 0.6667, 0.3333, 0.1665], ["N", 0.8333, 0.6667, 0.1665], ["N", 0.8333, 0.1667, 0.1665], ["Ga", 0.0, 0.5, 0.2052], ["Ga", 0.1667, 0.8333, 0.2052], ["Ga", 0.0, 0.0, 0.2052], ["Ga", 0.1667, 0.3333, 0.2052], ["Ga", 0.3333, 0.6667, 0.2052], ["Ga", 0.3333, 0.1667, 0.2052], ["Ga", 0.5, 0.5, 0.2052], ["Ga", 0.6667, 0.8333, 0.2052], ["Ga", 0.5, 0.0, 0.2052], ["Ga", 0.6667, 0.3333, 0.2052], ["Ga", 0.8333, 0.6667, 0.2052], ["Ga", 0.8333, 0.1667, 0.2052], ["N", 0.1667, 0.6667, 0.2178], ["N", 0.3333, 1.0, 0.2178], ["N", 0.1667, 0.1667, 0.2178], ["N", 0.3333, 0.5, 0.2178], ["N", 0.5, 0.8333, 0.2178], ["N", 0.5, 0.3333, 0.2178], ["N", 0.6667, 0.6667, 0.2178], ["N", 0.8333, 1.0, 0.2178], ["N", 0.6667, 0.1667, 0.2178], ["N", 0.8333, 0.5, 0.2178], ["N", 0.0, 0.8333, 0.2178], ["N", 1.0, 0.3333, 0.2178], ["H", 0.3333, 1.0, 0.238], ["H", 0.1667, 0.1667, 0.238], ["H", 0.3333, 0.5, 0.238], ["H", 0.5, 0.8333, 0.238], ["H", 0.6667, 0.6667, 0.238], ["H", 0.6667, 0.1667, 0.238], ["H", 0.8333, 0.5, 0.238], ["H", 0.0, 0.8333, 0.238], ["H", 1.0, 0.3333, 0.238], ["N", 0.2781, 0.7541, 0.7468], ["Ca", 0.3853, 0.9751, 0.619], ["N", 0.8584, 0.748, 0.9054], ["O", 0.0477, 0.6593, 0.8498], ["O", 0.9448, 0.0781, 0.748], ["O", 0.052, 0.6446, 0.6947], ["N", 0.0548, 0.3037, 0.8571], ["O", 0.7159, 0.9589, 0.6936], ["Y", 0.7075, 0.2945, 0.7753], ["Y", 0.2805, 0.4227, 0.6718], ["O", 0.9765, 0.053, 0.5901], ["O", 0.227, 0.75, 0.9099], ["O", 0.342, 0.2389, 0.861], ["Ca", 0.6473, 0.2146, 0.9402], ["Y", 0.82, 0.8546, 0.7236], ["Ca", 0.3906, 0.3157, 0.7788], ["O", 0.7098, 0.2609, 0.8596], ["Ca", 0.0492, 0.9725, 0.7752], ["Ca", 0.0426, 0.63, 0.7745], ["O", 0.7251, 0.6562, 0.6935], ["O", 0.9676, 0.3976, 0.9133], ["Y", 0.9912, 0.8923, 0.9387], ["O", 0.1559, 0.5196, 0.8035], ["O", 0.8465, 0.5083, 0.6434], ["Ca", 0.823, 0.5183, 0.723], ["Ca", 0.5999, 0.0762, 0.8284], ["Ca", 0.708, 0.9657, 0.7766], ["Y", 0.868, 0.2316, 0.8832], ["O", 0.2454, 0.3852, 0.5903], ["O", 0.483, 0.8538, 0.8036], ["O", 0.0302, 0.9702, 0.7003], ["Ca", 0.3758, 0.6402, 0.7753], ["Ca", 0.9497, 0.7592, 0.8251], ["Y", 0.1678, 0.1948, 0.7231], ["O", 0.1587, 0.2176, 0.6406], ["Ca", 0.0747, 0.973, 0.6193], ["Y", 0.5964, 0.7439, 0.6687], ["N", 0.3937, 0.639, 0.6923], ["Ca", 0.9441, 0.4155, 0.6722], ["O", 0.1608, 0.5045, 0.6403], ["Ca", 0.6318, 0.4102, 0.6649], ["O", 0.3478, 0.6327, 0.8545], ["Ca", 0.0414, 0.3101, 0.7752], ["O", 0.5126, 0.0647, 0.9077], ["Ca", 0.7144, 0.6372, 0.7779], ["O", 0.1561, 0.8707, 0.8015], ["O", 0.8436, 0.5436, 0.8008], ["Ca", 0.4507, 0.8712, 0.8817], ["Ca", 0.0898, 0.812, 0.8827], ["O", 0.8574, 0.1979, 0.6431], ["Ca", 0.2843, 0.0848, 0.8276], ["O", 0.0148, 0.9618, 0.8561], ["Ca", 0.0134, 0.2429, 0.9397], ["Y", 0.4907, 0.8569, 0.7247], ["O", 0.3672, 0.3215, 0.6986], ["Ca", 0.4922, 0.1845, 0.7202], ["Y", 0.3276, 0.9617, 0.9354], ["O", 0.4245, 0.9703, 0.6938], ["O", 0.227, 0.346, 0.9106], ["O", 0.2575, 0.0843, 0.7469], ["Ca", 0.7598, 0.9795, 0.6179], ["Y", 0.3556, 0.3298, 0.9406], ["O", 0.4637, 0.5154, 0.642], ["O", 0.1614, 0.207, 0.804], ["Ca", 0.1838, 0.5125, 0.8894], ["Ca", 0.4958, 0.5288, 0.7239], ["O", 0.52, 0.5208, 0.9606], ["Ca", 0.9224, 0.4387, 0.8315], ["O", 0.1666, 0.8403, 0.6395], ["O", 0.3048, 0.1101, 0.5926], ["O", 0.7596, 0.1371, 0.5897], ["O", 0.5114, 0.0128, 0.9631], ["Y", 0.2523, 0.4253, 0.8296], ["Ca", 0.0443, 0.628, 0.6189], ["N", 0.5244, 0.8622, 0.6399], ["O", 0.4546, 0.5282, 0.8042], ["Ca", 0.7579, 0.3021, 0.6169], ["Y", 0.5109, 0.2134, 0.8788], ["Ca", 0.5582, 0.7403, 0.8295], ["N", 0.6132, 0.7574, 0.7475], ["O", 0.977, 0.4387, 0.5919], ["N", 0.3363, 0.8199, 0.5812], ["O", 0.3449, 0.1527, 0.962], ["Ca", 0.1596, 0.5335, 0.7235], ["Ca", 0.8217, 0.1937, 0.724], ["Ca", 0.3623, 0.2991, 0.6188], ["O", 0.3934, 0.991, 0.8537], ["O", 0.1525, 0.8259, 0.9615], ["O", 0.9753, 0.037, 0.9648], ["O", 0.9977, 0.7271, 0.5839], ["Ca", 0.956, 0.0834, 0.6708], ["O", 0.9296, 0.7572, 0.7478], ["Ca", 0.2549, 0.7488, 0.8282], ["O", 0.5643, 0.3507, 0.9181], ["Ca", 0.3795, 0.9691, 0.775], ["Y", 0.8237, 0.8956, 0.8808], ["N", 0.9228, 0.4081, 0.7498], ["Y", 0.1444, 0.1681, 0.8835], ["Ca", 0.0281, 0.6017, 0.938], ["O", 0.8708, 0.8898, 0.6439], ["O", 0.8137, 0.189, 0.8022], ["O", 0.202, 0.3533, 0.9654], ["Ca", 0.938, 0.7498, 0.6685], ["O", 0.661, 0.9245, 0.8592], ["N", 0.6044, 0.0839, 0.7493], ["Ca", 0.3751, 0.6363, 0.6185], ["O", 0.4871, 0.1775, 0.7996], ["O", 0.2602, 0.3965, 0.7492], ["Ca", 0.9479, 0.0945, 0.8261], ["O", 0.073, 0.3058, 0.6957], ["Y", 0.6156, 0.0827, 0.6692], ["Ca", 0.1494, 0.8571, 0.7225], ["Y", 0.0534, 0.3026, 0.6161], ["N", 0.8585, 0.6537, 0.9601], ["O", 0.5473, 0.202, 0.6375], ["N", 0.9214, 0.0813, 0.904], ["N", 0.7121, 0.2907, 0.6927], ["O", 0.6068, 0.415, 0.7517], ["N", 0.8334, 0.3272, 0.9742], ["Ca", 0.2776, 0.762, 0.6714], ["O", 0.8284, 0.8621, 0.8035], ["Y", 0.6957, 0.5756, 0.9308], ["O", 0.1816, 0.0121, 0.9125]]}, "definitions": "The barrier for holes is the channel's valence edge less the insulator's, and that for electrons is the insulator's conduction edge less the channel's. By our own rule, the glass's valence edge passes over one filled level for every 20 anions, which in oxides usually puts it 0.2 to 0.7 eV under the highest, and with nitrogen can put it further. Its conduction edge passes over up to as many empty levels that are spread over fewer than ten atoms.", "run_times": ["r²SCAN and HSE06 on the channel's crystal (4 atoms): 11 s on 16 vCPUs (Intel Xeon).", "melt, quench and vibrations of the glass with PET-MAD, 6 runs (108 atoms): 2,046 to 4,787 s each on 4 vCPUs (AMD EPYC).", "r²SCAN relaxation of the glass in the DFT code, 6 runs (108 atoms): 193 to 735 s each on 16 vCPUs (Intel Xeon).", "levels of the glass in the DFT code, once with HSE06 and twice with dielectric-dependent PBE0, 6 runs (108 atoms): 384 to 557 s each on 16 vCPUs (Intel Xeon).", "melt and quench of the insulator on the channel with PET-MAD, 10 runs (291 atoms): 634 to 2,072 s each on 16 vCPUs (AMD EPYC, Intel Xeon).", "r²SCAN relaxation of the stack in the DFT code, 10 runs (381 atoms): 616 to 2,050 s each on 16 vCPUs (AMD EPYC, Intel Xeon)."]}